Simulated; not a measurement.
{"formula": "Cr2O3", "space_group": "R-3c", "property": "relaxed structure and ground state", "method": {"name": "vdW-DF-cx", "program": "VASP 6.6.1", "in_general": "The crystal is relaxed with density functional theory in VASP, a plane-wave PAW code, using vdW-DF-cx, a nonlocal van der Waals functional, with spin. DFT starts from a learned potential's guess (PET-MAD or PET-OMat) where that lies near the starting structure, and from the starting structure too where the guess goes far. A few collinear magnetic orders are tried wherever a moment survives, and the relaxation keeps the starting symmetry unless such an order lowers it. All this is at 0 K, for perfectly ordered crystals, without zero-point energy, spin–orbit coupling or a Hubbard U. VASP gives the energies, forces and stresses, and our own optimiser moves the atoms and the cell, with the stress corrected for the finite cutoff.", "caveats": ["This functional's exchange is a GGA's, which makes a magnetic insulator's gap far too narrow, or closes it. In our test rev-vdW-DF2 gave NiCl₂ 1.0 eV, where HSE06 gave 4.2."]}, "notes": ["This functional's exchange is a GGA's, which makes a magnetic insulator's gap far too narrow, or closes it. In our test rev-vdW-DF2 gave NiCl₂ 1.0 eV, where HSE06 gave 4.2."], "values": {"volume_Å3_per_atom": 9.42, "density_g_per_cm3": 5.36, "formation_energy_eV_per_atom": -2.081, "band_gap_eV": 1.47, "least_direct_gap_eV": 1.54, "magnetic_order": "antiferromagnetic", "net_spin_moment_μB_per_formula_unit": 0.0, "largest_atomic_spin_moment_μB": 2.17}, "structure": {"cell": {"a": 4.873, "c": 13.734}, "sites": [["Cr", "12c", 0, 0, 0.1556], ["O", "18e", 0.314, 0, 0.25]], "relaxed_in": "vdW-DF-cx", "starting_structure": "a measured one from the Crystallography Open Database", "before_relaxation": {"space_group": "R-3c", "cell": {"a": 4.957, "c": 13.592}, "sites": [["Cr", "12c", 0, 0, 0.1525], ["O", "18e", 0.3057, 0, 0.25]]}}, "measured": ["Measured at an unlisted temperature: a = 4.957 Å and c = 13.592 Å (Sawada, Materials Research Bulletin, 1994; COD 9015000). The relaxed volume is 2.4% smaller. In the measured cell, the relaxed fractional coordinates put every atom within 0.05 Å of its measured place."], "notes_on_the_results": {"notes": ["Relaxed Cr₂O₃: space group R-3c, 10 atoms in the primitive cell, 9.42 Å³ per atom, 5.36 g/cm³", "Neighbours: Cr has 6 O (3 at 1.95 and 3 at 2.01 Å) [CrO₆ octahedron, angles 83 to 96°]. O has 4 Cr (2 at 1.95 and 2 at 2.01 Å). The shortest Cr–Cr distance is 2.59 Å.", "Formation energy: −2.081 eV per atom, from antiferromagnetic bcc Cr (space group Im-3m) and O₂ molecules.", "Magnetism: antiferromagnetic, with no net moment. Spins are opposed in all of the Cr–Cr pairs at 2.59 Å and in all at 2.83 Å. The spins form alternating (012) layers, 1.4 to 2.2 Å apart. The moments within atomic spheres, whose radii are about 0.4 of each atom's shortest bond and so grow with it, are Cr ±2.17 μB.", "This is the lowest state found from 12 collinear starts. On the structure relaxed from parallel spins, rougher runs with fewer k-points give the states these energies in meV per Cr, by the share of Cr–Cr pairs that are opposed: this order (all at 2.70 Å, all at 2.92 Å and none at 3.65 Å), −90; all at 2.70 Å, 2/3 at 2.92 Å and 1/3 at 3.65 Å, −61; all at 2.70 Å, half at 2.92 Å and half at 3.65 Å, −45; none at 2.70 Å, all at 2.92 Å and all at 3.65 Å, −34; parallel, 0. With each relaxed and with the full k-points, this state lies 138 meV per Cr below parallel spins. The list leaves out further states, from −30 up.", "Band gap (vdW-DF-cx): 1.47 eV, indirect, from a point near k = (0.22, 0.22, 0) to a point near k = (0.04, 0, 0.78). The least direct gap is 1.54 eV, at a point near k = (0.07, 0, 0.67). Here k is in the reciprocal axes of the conventional cell."]}, "run_times": {"this_calculation": ["VASP, vdW-DF-cx single point, 10 runs (10 atoms): from 31 s (108 k-points, spin-polarised, light settings) to 1.9 min (6×6×6 k-mesh, spin-polarised) on 16 vCPUs, summing to 9.0 min.", "VASP, vdW-DF-cx single point, 6 runs (20 atoms, spin-polarised, light settings): from 74 s (54 k-points) to 2.2 min (49 k-points) on 32 vCPUs, summing to 9.8 min.", "The learned potential PET-OMat, finite-difference Hessian to precondition DFT's relaxation, 3 runs: from 9 s to 11 s (both of those: 10 atoms) on 4 vCPUs (AMD EPYC), summing to 30 s.", "VASP, vdW-DF-cx relaxation, 2 runs (10 atoms, spin-polarised): 4.5 min (4×4×4 k-mesh, 5 steps) and 6.3 min (100 k-points, 4 steps) on 16 vCPUs (AMD EPYC).", "VASP, vdW-DF-cx relaxation (20 atoms, 24 k-points, spin-polarised, 5 steps): 6.5 min on 32 vCPUs (AMD EPYC).", "VASP, vdW-DF-cx single point with band energies (10 atoms, 6×6×6 k-mesh, bands at 147 k-points, spin-polarised): 3.9 min on 16 vCPUs (AMD EPYC).", "Together these used 15 vCPU-hours."]}}